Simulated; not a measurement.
{"formula": "TcCl2F2", "space_group": "Immm", "property": "refractive index and optical absorption", "method": {"name": "r²SCAN+rVV10 by independent particles, moved to HSE06's gap, without excitons, local fields, phonons or spin–orbit coupling", "program": "dft", "known_error": "We have no test on magnets, and in our tests on 54 other crystals with direct gaps over 1.2 eV, it missed the refractive index measured below the gap by 3% on average."}, "notes": ["The onsets share the error of HSE06's gap. In our one test on a magnet of a 4d or 5d metal HSE06's gap was about 2 eV wider than the measured one, and in 44 magnetic insulators of 3d metals it missed by 0.7 eV on average.", "The remaining notes are on the crystal's structure and ground state.", "Without a U, the gap in r²SCAN+rVV10 of a compound with moments on an open d shell can be several times too narrow.", "r²SCAN+rVV10 can choose the wrong magnetic order, or give one to a crystal that really has none."], "caution": "Some of these results are doubtful; see the notes after them.", "values": {"refractive_index_at_long_wavelengths": 2.13, "electronic_permittivity": 4.54, "refractive_index_at_589_nm": 2.23, "refractive_index_at_589_nm_by_polarisation": {"along a": 2.55, "along b": 2.14, "along c": 1.97}, "birefringence_at_long_wavelengths": 0.467, "birefringence_at_589_nm": 0.577, "abbe_number": null, "onset_of_direct_absorption_at_1_per_μm_eV": 2.76, "onset_above_band_gap_eV": 0.28, "onset_of_direct_absorption_at_10_per_μm_eV": 3.59, "direct_absorption_at_589_nm_per_μm": 0, "efficiency_of_an_ideal_solar_cell_0.5_μm_thick_by_direct_absorption_percent": 6.6}, "structure": {"cell": {"a": 6.461, "b": 7.347, "c": 7.294}, "sites": [["Tc", "4e", 0.2199, 0, 0], ["Cl", "4g", 0, 0.2526, 0], ["Cl", "4h", 0, 0.2852, 0.5], ["F", "8m", 0.2252, 0, 0.2601]], "relaxed_in": "r²SCAN+rVV10", "starting_structure": "a calculated one from the Alexandria database"}, "ground_state": {"method": "r²SCAN+rVV10", "program": "dft", "energy_above_hull_meV_per_atom": 63, "magnetic_order": "antiferromagnetic"}, "notes_on_the_results": {"notes": ["Every transition is moved up by 1.31 eV, which makes the least direct gap 2.54 eV, as in HSE06. The band gap in HSE06 is 2.47 eV, and without phonons nothing is absorbed between the two.", "The transition across r²SCAN+rVV10's least direct gap is forbidden or nearly so: its Kane energy 2|p|²/m is under 0.01 eV. No transition at that point up to 3.0 eV higher has a mean Kane energy of 1 eV.", "The polarisations' onsets lie close together: their spread, from where one reaches 1 per μm to where all do, is 0.03 eV.", "Up to 10 eV, the mean ε₂, smoothed by 0.1 eV, has 6 peaks, of which the lowest in energy and the most prominent are 0.30 at 2.9 eV, 1.9 at 3.7 eV, 7.1 at 4.3 eV and 5.9 at 5.7 eV.", "The mean index rises by 0.1064 from 656 to 486 nm, for an Abbe number of 11.6, which doesn't count, since the crystal absorbs at or near those wavelengths.", "Sunlight (AM1.5G) offers 6.5 mA/cm² above the band gap of 2.47 eV, of which a film 500 nm thick on a mirror, with no reflection at its front, absorbs 3.3 by direct transitions. With only the radiative loss of a perfect absorber with that gap, a film's efficiency would be 6.6%. That is as uncertain as the absorption near the edge.", "The shift exceeds the gap that it corrects, so the strength of the absorption near the edge is uncertain. Where that absorption is strong, the index is uncertain too, even at long wavelengths. In a magnet one shift for all transitions is crude, and those within an ion's own shell, which colour many such crystals, are missing. Local fields would lower the index and the absorption most for light polarised perpendicular to its chains."]}, "run_times": {"this_property": ["HSE06 single point with band energies (20 atoms, 36 k-points, bands at 6 k-points, spin-polarised): 29 s on 16 vCPUs (AMD EPYC).", "r²SCAN+rVV10 single point with independent-particle optics (20 atoms, 256 k-points, 176 bands, k·p interpolation between the k-points, spin-polarised): 74 s on 16 vCPUs (AMD EPYC).", "r²SCAN+rVV10 single point with independent-particle optics (20 atoms, 256 k-points, 1 k-point for the optics, 48 empty bands, spin-polarised): 25 s on 16 vCPUs (AMD EPYC).", "Together these used 34 vCPU-minutes."]}}